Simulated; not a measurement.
{"formula": "AgInS2", "space_group": "I-42d", "property": "an insulator's quasiparticle gap, as photoemission measures it", "method": {"name": "G₀W₀, starting from the crystal as relaxed in r²SCAN", "program": "dft", "settings": {"start": "HSE06"}, "as_run": ["G₀W₀ from HSE06, by the DFT code, on the structure that r²SCAN relaxed in the DFT code, with the screening's full dependence on frequency and without spin–orbit coupling or phonons."], "by_quantity": ["band gap, least direct gap: G₀W₀ from HSE06"], "in_general": "One step of many-body perturbation theory corrects a starting functional's band edges for screened exchange and correlation. Excitons, phonons and spin–orbit coupling, which usually lower absorption edges, are left out. Started from r²SCAN it averaged 0.1 eV above 24 simple solids' measured gaps, and started from HSE06 0.3, scattering by 0.2. Those tests extrapolated the basis, where this calculation takes the DFT code's correction for it, and their errors needn't hold where compact d or f levels form a band edge. The DFT code calculates the quasiparticle levels. Our own scripts extrapolate them in k-points, apply the DFT code's correction for the incomplete basis, interpolate the corrections onto the crystal's denser bands, and for heavy atoms may estimate spin–orbit coupling from its effect in r²SCAN."}, "notes": ["G₀W₀ from HSE06, by the DFT code, on the structure that r²SCAN relaxed in the DFT code, with the screening's full dependence on frequency and without spin–orbit coupling or phonons."], "caution": "Some of these results are doubtful; see the notes after them.", "values": {"band_gap_by_G₀W₀_from_HSE06_in_eV": 1.98, "least_direct_gap_by_G₀W₀_from_HSE06_in_eV": 1.98, "excess_of_the_least_direct_gap_over_the_band_gap_by_G₀W₀_from_HSE06_in_eV": 0}, "structure": {"cell": {"a": 5.897, "c": 11.328}, "sites": [["Ag", "4a", 0, 0, 0], ["In", "4b", 0, 0, 0.5], ["S", "8d", 0.2618, 0.25, 0.125]], "relaxed_in": "r²SCAN", "starting_structure": "a measured one from the Crystallography Open Database"}, "notes_on_the_results": {"notes": ["Band gap by G₀W₀: 1.98 eV, direct, at Γ.", "In HSE06, G₀W₀'s two edge states lie 1.47 eV apart. With bare exact exchange in place of HSE06's exchange and correlation they would lie 7.5 eV apart, so screening takes back 5.5 eV. The quasiparticles' weights Z are 0.78 at the top and 0.81 at the bottom.", "Convergence: 64 k-points, with the screening and the empty bands cut off at 100 eV, give an unconverged 1.61 eV between the final edge states. Extrapolating the mesh, from 32 and 64 points, changes that by +0.01 eV. The DFT code's own correction for the incomplete basis, taken from two further runs on that finer mesh, one without it and one with it and with the program's own choice of bands and screening cutoff, changes those states' separation by +0.35 eV. The numerical error is about ±0.25 eV, mostly from the basis. That error's share from the basis isn't measured for this crystal, but is taken as 40% of the correction, and at least 0.25 eV.", "The compact d levels of Ag converge very slowly with the basis in GW, so where they form a band edge, the gap rests on the DFT code's correction for that basis, and may be off by a few tenths of an eV. Spin–orbit coupling changes r²SCAN's gap by under 0.02 eV."], "on_the_method": {"caveats": ["The compact d levels of Ag converge very slowly with the basis in GW, so where they form a band edge, the gap rests on the DFT code's correction for that basis, and may be off by a few tenths of an eV.", "The numerical error is about ±0.25 eV, mostly from the basis. That error's share from the basis isn't measured for this crystal, but is taken as 40% of the correction, and at least 0.25 eV."], "uncertainty_of_the_calculation": {"band gap": "0.25 eV"}}}, "run_times": {"this_calculation": ["G₀W₀@HSE06 quasiparticle energies with their ground state (8 atoms, 32 k-points, 491 bands, 100 eV screening cutoff): 2.2 min on 4 vCPUs (Intel Xeon).", "G₀W₀@HSE06 quasiparticle energies with their ground state (8 atoms, 4×4×4 k-mesh, 491 bands, 100 eV screening cutoff): 53 s on 16 vCPUs (AMD EPYC).", "G₀W₀@HSE06 quasiparticle energies without the basis correction, with their ground state (8 atoms, 4×4×4 k-mesh, 491 bands, 100 eV screening cutoff): 45 s on 16 vCPUs (Intel Xeon).", "G₀W₀@HSE06 quasiparticle energies with the basis correction, with their ground state (8 atoms, 4×4×4 k-mesh, 294 bands, 100 eV screening cutoff): 39 s on 16 vCPUs (Intel Xeon).", "r²SCAN single point with band energies (8 atoms, 147 k-points, bands at 10 k-points): 13 s on 4 vCPUs (Intel Xeon).", "r²SCAN+SOC single point with band energies (8 atoms, 75 k-points, with a search for the band edges over many further k-points): 31 s on 16 vCPUs (Intel Xeon).", "Together these used 55 vCPU-minutes."]}}